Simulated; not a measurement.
{"material": "Cu₃Au(111) on Si₃N₄(0001) (β-silicon nitride structure)", "family": "metal films on covalent crystals", "design": {"metal": "Cu3Au(111)", "substrate": "Si3N4(0001)"}, "interface": "Cu₃Au(111) on Si₃N₄(0001) (β-silicon nitride structure)", "metal_structure": "L1₂", "model": "A clean film on a clean face, at 0 K. It is strained to a common cell with at least six of its atoms to a layer, and never to a smaller one or a multiple of that, even where the two lattices match, so it usually meets the face at many different sites. The work of adhesion is the work to part them, or twice the metal's surface energy if that is less. The contact angle follows from it by the Young–Dupré equation.", "method": "r²SCAN+rVV10 with PAW at 450 eV, in the DFT code. The learned potential PET-MAD searched for the face's reconstruction and the film's placing, and DFT relaxed the lowest that it found, with the ceramic's lower half held and the film's outer layers rigid. There is no dipole correction. Each material's crystal and surface energy, and an insulator's band edges, were calculated once beforehand, and aren't among this design's timed runs.", "check_against_measurements": {"summary": "This method failed its check. The work of adhesion was compared with published wetting, mostly read at second hand. Nearly all is of liquid drops, whose works were divided by 0.78, the median ratio of the liquids' measured tensions to the calculated surface energies. On 27 pairs, changes were 0.65 J/m² off, where 0.45 was allowed and predicting none gives 0.61, and the values were 0.7 J/m² too high on average, perhaps because the measured faces were oxidised. Changes of metal on one crystal were 0.44 off, against 0.70, and changes of crystal 0.92, against 0.36. The angle was not scored, and the height and the barrier are unchecked. Only six of the listed crystals were compared, and no film of Sb, Bi or a compound.", "properties": {}}, "known_limit": "The work to part is the strained film's, while the metal's surface energy is the unstrained one. The contact angle, the cap on the work of adhesion and any interface energy therefore mix the two, and may be biased where the strain changes the film's area by over 5%, as it does in this cell. The size of that bias wasn't calculated.", "warnings": ["The film is perfectly ordered, and none of its elements is let gather at a face. Its contact angle is only formal."], "caution": "Some of these results are doubtful; see the notes after them.", "work_of_adhesion_J_per_m2": 1.0, "work_to_part_J_per_m2": 1.0, "work_to_part_before_sides_relax_J_per_m2": 1.61, "work_to_part_by_PET_MAD_J_per_m2": 0.56, "given_back_as_sides_relax_J_per_m2": {"film": 0.16, "ceramic": 0.46}, "contact_angle_degrees": 113, "metal_surface_energy_J_per_m2": 1.63, "ceramic_surface_energy_mean_of_both_faces_J_per_m2": 3.14, "first_layer_above_highest_ceramic_atom_angstrom": 1.86, "first_layer_to_nearest_ceramic_atom": {"Au–Si": {"least_angstrom": 2.53, "mean_angstrom": 3.12, "film_atoms": 7, "film_atoms_near_the_least": 4, "near_means_within_angstrom": 0.35}, "Au–N": {"least_angstrom": 2.37, "mean_angstrom": 2.89, "film_atoms": 7, "film_atoms_near_the_least": 2, "near_means_within_angstrom": 0.35}, "Cu–Si": {"least_angstrom": 2.36, "mean_angstrom": 3.15, "film_atoms": 21, "film_atoms_near_the_least": 4, "near_means_within_angstrom": 0.35}, "Cu–N": {"least_angstrom": 1.94, "mean_angstrom": 2.8, "film_atoms": 21, "film_atoms_near_the_least": 4, "near_means_within_angstrom": 0.35}}, "in_the_top_angstrom_of_a_cell_of_the_bare_face": "4 N and 3 Si", "area_angstrom2": 149.9, "film_principal_strains": [-0.0538, -0.0538], "angle_as_laid_between_film_shortest_in_plane_bond_and_face_shortest_repeat_degrees": 10.9, "k_mesh": [2, 2, 1], "electron_barrier_with_HSE06_edges_eV": 3.93, "ceramic_HSE06_gap_on_its_mesh_eV": 5.77, "barrier_range_over_the_middle_atoms_eV": 0.71, "barrier_definition": "The bulk's HSE06 conduction edge, lined up on the electrostatic potential at the slab's middle atoms, less the slab's r²SCAN+rVV10 Fermi level. The range is the span of those atoms' line-ups. That span is between single sites of a thin, relaxed slab, and isn't the mean's error. In 173 test designs the innermost atoms alone moved the mean by at most about 0.25 eV.", "bulk_HSE06_and_r2SCAN_edges_seconds_on_16_CPUs": 40, "crystals": ["Cu₃Au is indexed in Pm-3m, with a = 3.716 Å, as DFT relaxed it. It started from the Crystallography Open Database's entry 9013496, which PET-MAD relaxed first."], "structure_relaxed_by_PET_MAD": {"cell_angstrom": [[-11.393, -6.578, 0.0], [0.0, -13.155, 0.0], [0.0, 0.0, 28.017]], "elements": ["Si", "Si", "Si", "Si", "Si", "Si", "Si", "Si", "Si", "N", "N", "N", "N", "N", "N", "N", "N", "N", "N", "N", "N", "Si", "Si", "Si", "Si", "Si", "Si", "Si", "Si", "Si", "N", "N", "N", "N", "N", "N", "N", "N", "N", "N", "N", "N", "Si", "Si", "Si", "Si", "Si", "Si", "Si", "Si", "Si", "N", "N", "N", "N", "N", "N", "N", "N", "N", "N", "N", "N", "Si", "Si", "Si", "Si", "Si", "Si", "Si", "Si", "Si", "N", "N", "N", "N", "N", "N", "N", "N", "N", "N", "N", "N", "Si", "Si", "Si", "Si", "Si", "Si", "Si", "Si", "Si", "N", "N", "N", "N", "N", "N", "N", "N", "N", "N", "N", "N", "Si", "Si", "Si", "Si", "Si", "Si", "Si", "Si", "Si", "N", "N", "N", "N", "N", "N", "N", "N", "N", "N", "N", "N", "Cu", "Cu", "Cu", "Cu", "Cu", "Cu", "Cu", "Cu", "Cu", "Cu", "Cu", "Cu", "Cu", "Cu", "Cu", "Cu", "Cu", "Cu", "Cu", "Cu", "Cu", "Au", "Au", "Au", "Au", "Au", "Au", "Au", "Cu", "Cu", "Cu", "Cu", "Cu", "Cu", "Cu", "Cu", "Cu", "Cu", "Cu", "Cu", "Cu", "Cu", "Cu", "Cu", "Cu", "Cu", "Cu", "Cu", "Cu", "Au", "Au", "Au", "Au", "Au", "Au", "Au", "Cu", "Cu", "Cu", "Cu", "Cu", "Cu", "Cu", "Cu", "Cu", "Cu", "Cu", "Cu", "Cu", "Cu", "Cu", "Cu", "Cu", "Cu", "Cu", "Cu", "Cu", "Au", "Au", "Au", "Au", "Au", "Au", "Au", "Cu", "Cu", "Cu", "Cu", "Cu", "Cu", "Cu", "Cu", "Cu", "Cu", "Cu", "Cu", "Cu", "Cu", "Cu", "Cu", "Cu", "Cu", "Cu", "Cu", "Cu", "Au", "Au", "Au", "Au", "Au", "Au", "Au"], "positions_angstrom": [[-9.816, -8.215, 6.086], [-6.018, -14.793, 6.086], [-2.221, -8.215, 6.086], [-7.814, -10.27, 6.134], [-4.016, -3.692, 6.134], [-0.219, -10.27, 6.134], [-4.377, -6.742, 6.392], [-0.58, -13.32, 6.392], [-8.175, -13.32, 6.392], [-6.296, -13.084, 6.286], [-2.498, -6.506, 6.286], [-10.093, -6.506, 6.286], [-1.145, -11.684, 6.015], [-8.74, -11.684, 6.015], [-4.943, -5.106, 6.015], [-4.094, -8.399, 5.941], [-0.297, -1.821, 5.941], [-7.892, -14.976, 5.941], [-8.386, -8.887, 5.5], [-4.589, -15.465, 5.5], [-0.791, -8.887, 5.5], [-2.264, -11.698, 7.413], [-9.859, -11.698, 7.413], [-6.061, -5.12, 7.413], [-4.04, -9.364, 7.425], [-0.243, -2.787, 7.425], [-7.838, -15.942, 7.425], [-5.423, -12.026, 7.339], [-1.625, -5.448, 7.339], [-9.22, -5.448, 7.339], [-5.864, -6.826, 7.454], [-2.066, -13.404, 7.454], [-9.661, -13.404, 7.454], [-9.985, -8.926, 7.655], [-6.187, -15.503, 7.655], [-2.39, -8.926, 7.655], [-6.574, -10.672, 7.339], [-2.776, -4.094, 7.339], [-10.371, -17.249, 7.339], [-3.914, -11.117, 7.194], [-0.117, -4.54, 7.194], [-7.712, -4.54, 7.194], [-9.186, -8.096, 8.875], [-5.388, -14.674, 8.875], [-1.591, -8.096, 8.875], [-7.383, -10.484, 8.875], [-3.586, -3.907, 8.875], [-11.181, -17.062, 8.875], [-6.216, -7.729, 8.875], [-2.419, -14.307, 8.875], [-10.014, -14.307, 8.875], [-5.204, -12.951, 8.875], [-1.406, -6.374, 8.875], [-9.002, -6.374, 8.875], [-1.372, -11.186, 8.875], [-8.967, -11.186, 8.875], [-5.17, -4.609, 8.875], [-4.816, -8.75, 8.875], [-1.019, -2.173, 8.875], [-8.614, -15.328, 8.875], [-7.595, -8.77, 8.875], [-3.797, -2.192, 8.875], [0.0, -8.77, 8.875], [-2.191, -11.641, 10.299], [-9.791, -11.648, 10.29], [-6.0, -5.076, 10.283], [-3.949, -9.308, 10.319], [-0.151, -2.744, 10.316], [-7.75, -15.89, 10.344], [-5.221, -11.976, 10.34], [-1.441, -5.429, 10.387], [-9.025, -5.4, 10.335], [-6.074, -6.818, 10.385], [-2.292, -13.388, 10.369], [-9.879, -13.4, 10.375], [-9.98, -8.542, 10.365], [-6.192, -15.101, 10.379], [-2.387, -8.537, 10.365], [-6.543, -10.877, 10.307], [-2.76, -4.316, 10.313], [-10.349, -17.456, 10.312], [-3.789, -11.036, 10.271], [0.0, -4.476, 10.288], [-7.593, -4.459, 10.265], [-9.116, -8.021, 11.804], [-5.333, -14.59, 11.817], [-1.557, -8.048, 11.828], [-7.342, -10.295, 11.744], [-3.588, -3.731, 11.723], [-11.156, -16.919, 11.771], [-5.882, -7.722, 11.882], [-2.119, -14.315, 11.839], [-9.726, -14.342, 11.843], [-5.563, -12.87, 11.77], [-1.766, -6.322, 11.838], [-9.337, -6.307, 11.747], [-1.402, -10.844, 11.564], [-8.968, -10.822, 11.524], [-5.225, -4.251, 11.534], [-4.789, -9.09, 11.842], [-0.991, -2.494, 11.826], [-8.566, -15.664, 11.894], [-7.456, -8.577, 12.036], [-3.684, -15.158, 12.01], [-11.274, -15.185, 12.033], [-1.533, -11.544, 13.139], [-9.173, -11.496, 13.082], [-5.338, -4.942, 13.095], [-3.815, -9.437, 13.346], [-11.405, -9.313, 13.335], [-7.621, -15.887, 13.469], [-6.98, -12.97, 12.862], [-3.126, -6.442, 13.073], [-10.778, -6.425, 12.827], [-5.034, -6.644, 12.98], [-1.257, -13.256, 12.931], [-8.858, -13.199, 12.872], [-10.196, -8.054, 13.2], [-6.413, -14.615, 13.233], [-2.627, -8.169, 13.214], [-7.292, -11.27, 13.28], [-3.512, -4.653, 13.235], [-11.051, -17.902, 13.257], [-2.994, -10.914, 13.73], [-10.643, -10.861, 13.611], [-6.644, -4.163, 13.858], [-12.028, -24.442, 14.914], [-8.985, -20.591, 15.917], [-17.081, -23.36, 15.726], [-13.822, -32.796, 16.018], [-10.556, -28.953, 16.002], [-7.271, -25.1, 15.527], [-15.502, -28.058, 15.875], [-11.356, -26.608, 15.981], [-8.088, -22.855, 16.048], [-16.232, -25.64, 16.047], [-12.971, -21.791, 14.96], [-9.801, -18.179, 15.879], [-17.788, -34.088, 15.382], [-14.728, -30.448, 15.711], [-9.725, -24.846, 15.965], [-17.914, -27.624, 16.006], [-14.522, -23.731, 15.004], [-11.469, -20.104, 16.031], [-8.187, -29.413, 15.864], [-16.357, -32.249, 15.986], [-13.056, -28.469, 15.867], [-13.809, -26.073, 15.675], [-10.692, -22.474, 16.038], [-7.354, -18.693, 15.752], [-15.37, -21.529, 15.917], [-12.231, -30.843, 15.929], [-8.982, -27.188, 15.143], [-17.084, -29.728, 14.895], [-14.856, -25.158, 18.156], [-11.73, -21.537, 18.238], [-8.422, -17.675, 18.049], [-16.571, -33.666, 18.099], [-13.339, -29.882, 18.087], [-10.019, -26.178, 18.088], [-6.763, -22.423, 18.151], [-14.117, -27.529, 18.018], [-10.925, -23.827, 18.225], [-7.596, -20.027, 18.05], [-15.679, -22.902, 18.118], [-12.5, -19.117, 18.166], [-9.196, -28.452, 18.127], [-17.39, -31.327, 18.022], [-12.512, -25.617, 18.103], [-9.243, -21.964, 18.154], [-17.365, -24.723, 18.099], [-14.106, -21.072, 18.199], [-10.858, -30.367, 18.146], [-7.595, -26.636, 17.37], [-15.757, -29.459, 17.973], [-16.533, -27.087, 18.181], [-13.282, -23.343, 17.191], [-10.053, -19.593, 18.156], [-6.767, -15.784, 18.052], [-14.94, -31.788, 18.14], [-11.685, -28.009, 18.163], [-8.405, -24.339, 18.15], [-12.766, -27.093, 20.372], [-9.511, -23.334, 20.372], [-17.648, -26.153, 20.372], [-14.393, -22.395, 20.372], [-11.138, -18.636, 20.372], [-7.883, -28.032, 20.372], [-16.021, -30.851, 20.372], [-13.58, -24.744, 20.372], [-10.325, -20.985, 20.372], [-7.07, -17.227, 20.372], [-15.207, -33.2, 20.372], [-11.952, -29.442, 20.372], [-8.697, -25.683, 20.372], [-16.835, -28.502, 20.372], [-15.207, -26.623, 20.372], [-11.952, -22.864, 20.372], [-8.697, -19.106, 20.372], [-16.835, -21.925, 20.372], [-13.58, -31.321, 20.372], [-10.325, -27.563, 20.372], [-7.07, -23.804, 20.372], [-11.138, -25.214, 20.372], [-7.883, -21.455, 20.372], [-16.021, -24.274, 20.372], [-12.766, -20.515, 20.372], [-9.511, -29.912, 20.372], [-17.648, -32.731, 20.372], [-14.393, -28.972, 20.372], [-12.223, -24.274, 22.517], [-8.968, -20.515, 22.517], [-17.106, -23.334, 22.517], [-13.851, -32.731, 22.517], [-10.596, -28.972, 22.517], [-7.341, -25.214, 22.517], [-15.478, -28.032, 22.517], [-11.41, -26.623, 22.517], [-8.155, -22.864, 22.517], [-16.292, -25.683, 22.517], [-13.037, -21.925, 22.517], [-9.782, -18.166, 22.517], [-17.92, -34.14, 22.517], [-14.665, -30.382, 22.517], [-9.782, -24.744, 22.517], [-17.92, -27.563, 22.517], [-14.665, -23.804, 22.517], [-11.41, -20.046, 22.517], [-8.155, -29.442, 22.517], [-16.292, -32.261, 22.517], [-13.037, -28.502, 22.517], [-13.851, -26.153, 22.517], [-10.596, -22.395, 22.517], [-7.341, -18.636, 22.517], [-15.478, -21.455, 22.517], [-12.223, -30.851, 22.517], [-8.968, -27.093, 22.517], [-17.106, -29.912, 22.517]]}, "structure_relaxed_by_DFT": {"cell_angstrom": [[-11.393, -6.578, 0.0], [0.0, -13.155, 0.0], [0.0, 0.0, 28.017]], "elements": ["Si", "Si", "Si", "Si", "Si", "Si", "Si", "Si", "Si", "N", "N", "N", "N", "N", "N", "N", "N", "N", "N", "N", "N", "Si", "Si", "Si", "Si", "Si", "Si", "Si", "Si", "Si", "N", "N", "N", "N", "N", "N", "N", "N", "N", "N", "N", "N", "Si", "Si", "Si", "Si", "Si", "Si", "Si", "Si", "Si", "N", "N", "N", "N", "N", "N", "N", "N", "N", "N", "N", "N", "Si", "Si", "Si", "Si", "Si", "Si", "Si", "Si", "Si", "N", "N", "N", "N", "N", "N", "N", "N", "N", "N", "N", "N", "Si", "Si", "Si", "Si", "Si", "Si", "Si", "Si", "Si", "N", "N", "N", "N", "N", "N", "N", "N", "N", "N", "N", "N", "Si", "Si", "Si", "Si", "Si", "Si", "Si", "Si", "Si", "N", "N", "N", "N", "N", "N", "N", "N", "N", "N", "N", "N", "Cu", "Cu", "Cu", "Cu", "Cu", "Cu", "Cu", "Cu", "Cu", "Cu", "Cu", "Cu", "Cu", "Cu", "Cu", "Cu", "Cu", "Cu", "Cu", "Cu", "Cu", "Au", "Au", "Au", "Au", "Au", "Au", "Au", "Cu", "Cu", "Cu", "Cu", "Cu", "Cu", "Cu", "Cu", "Cu", "Cu", "Cu", "Cu", "Cu", "Cu", "Cu", "Cu", "Cu", "Cu", "Cu", "Cu", "Cu", "Au", "Au", "Au", "Au", "Au", "Au", "Au", "Cu", "Cu", "Cu", "Cu", "Cu", "Cu", "Cu", "Cu", "Cu", "Cu", "Cu", "Cu", "Cu", "Cu", "Cu", "Cu", "Cu", "Cu", "Cu", "Cu", "Cu", "Au", "Au", "Au", "Au", "Au", "Au", "Au", "Cu", "Cu", "Cu", "Cu", "Cu", "Cu", "Cu", "Cu", "Cu", "Cu", "Cu", "Cu", "Cu", "Cu", "Cu", "Cu", "Cu", "Cu", "Cu", "Cu", "Cu", "Au", "Au", "Au", "Au", "Au", "Au", "Au"], "positions_angstrom": [[-9.816, -8.215, 6.086], [-6.018, -14.793, 6.086], [-2.221, -8.215, 6.086], [-7.814, -10.27, 6.134], [-4.016, -3.692, 6.134], [-0.219, -10.27, 6.134], [-4.377, -6.742, 6.392], [-0.58, -13.32, 6.392], [-8.175, -13.32, 6.392], [-6.296, -13.084, 6.286], [-2.498, -6.506, 6.286], [-10.093, -6.506, 6.286], [-1.145, -11.684, 6.015], [-8.74, -11.684, 6.015], [-4.943, -5.106, 6.015], [-4.094, -8.399, 5.941], [-0.297, -1.821, 5.941], [-7.892, -14.976, 5.941], [-8.386, -8.887, 5.5], [-4.589, -15.465, 5.5], [-0.791, -8.887, 5.5], [-2.264, -11.698, 7.413], [-9.859, -11.698, 7.413], [-6.061, -5.12, 7.413], [-4.04, -9.364, 7.425], [-0.243, -2.787, 7.425], [-7.838, -15.942, 7.425], [-5.423, -12.026, 7.339], [-1.625, -5.448, 7.339], [-9.22, -5.448, 7.339], [-5.864, -6.826, 7.454], [-2.066, -13.404, 7.454], [-9.661, -13.404, 7.454], [-9.985, -8.926, 7.655], [-6.187, -15.503, 7.655], [-2.39, -8.926, 7.655], [-6.574, -10.672, 7.339], [-2.776, -4.094, 7.339], [-10.371, -17.249, 7.339], [-3.914, -11.117, 7.194], [-0.117, -4.54, 7.194], [-7.712, -4.54, 7.194], [-9.186, -8.096, 8.875], [-5.388, -14.674, 8.875], [-1.591, -8.096, 8.875], [-7.383, -10.484, 8.875], [-3.586, -3.907, 8.875], [-11.181, -17.062, 8.875], [-6.216, -7.729, 8.875], [-2.419, -14.307, 8.875], [-10.014, -14.307, 8.875], [-5.204, -12.951, 8.875], [-1.406, -6.374, 8.875], [-9.002, -6.374, 8.875], [-1.372, -11.186, 8.875], [-8.967, -11.186, 8.875], [-5.17, -4.609, 8.875], [-4.816, -8.75, 8.875], [-1.019, -2.173, 8.875], [-8.614, -15.328, 8.875], [-7.595, -8.77, 8.875], [-3.797, -2.192, 8.875], [0.0, -8.77, 8.875], [-2.183, -11.637, 10.304], [-9.787, -11.648, 10.295], [-5.998, -5.069, 10.282], [-3.949, -9.311, 10.312], [-0.152, -2.745, 10.305], [-7.752, -15.887, 10.338], [-5.219, -11.98, 10.344], [-1.432, -5.429, 10.374], [-9.019, -5.404, 10.338], [-6.091, -6.813, 10.378], [-2.295, -13.386, 10.371], [-9.888, -13.399, 10.38], [-9.984, -8.552, 10.354], [-6.194, -15.108, 10.377], [-2.387, -8.55, 10.361], [-6.549, -10.89, 10.306], [-2.75, -4.321, 10.304], [-10.343, -17.462, 10.308], [-3.785, -11.041, 10.276], [0.003, -4.478, 10.283], [-7.59, -4.46, 10.268], [-9.115, -8.046, 11.792], [-5.338, -14.603, 11.828], [-1.549, -8.074, 11.828], [-7.344, -10.312, 11.744], [-3.565, -3.725, 11.712], [-11.128, -16.916, 11.771], [-5.895, -7.737, 11.864], [-2.111, -14.317, 11.843], [-9.711, -14.336, 11.86], [-5.552, -12.885, 11.766], [-1.754, -6.344, 11.806], [-9.319, -6.326, 11.744], [-1.376, -10.845, 11.564], [-8.982, -10.821, 11.54], [-5.201, -4.245, 11.517], [-4.792, -9.086, 11.822], [-0.989, -2.499, 11.808], [-8.57, -15.668, 11.885], [-7.455, -8.591, 12.024], [-3.675, -15.16, 12.014], [-11.261, -15.186, 12.045], [-1.521, -11.547, 13.135], [-9.152, -11.529, 13.092], [-5.308, -4.955, 13.066], [-3.85, -9.443, 13.349], [-11.416, -9.343, 13.337], [-7.608, -15.925, 13.457], [-6.988, -12.994, 12.841], [-3.141, -6.462, 12.981], [-10.757, -6.446, 12.823], [-5.024, -6.654, 12.937], [-1.234, -13.254, 12.921], [-8.833, -13.22, 12.889], [-10.204, -8.086, 13.163], [-6.43, -14.622, 13.232], [-2.646, -8.164, 13.198], [-7.267, -11.288, 13.253], [-3.48, -4.69, 13.199], [-11.017, -17.915, 13.245], [-2.985, -10.908, 13.71], [-10.621, -10.899, 13.666], [-6.628, -4.204, 13.811], [-12.147, -24.366, 14.896], [-9.068, -20.52, 15.734], [-17.116, -23.352, 15.685], [-13.874, -32.76, 15.894], [-10.65, -28.895, 15.834], [-7.296, -25.08, 15.842], [-15.575, -28.057, 15.799], [-11.454, -26.524, 15.883], [-8.18, -22.777, 15.912], [-16.325, -25.634, 15.958], [-13.022, -21.795, 14.914], [-9.903, -18.126, 15.52], [-17.894, -34.086, 15.609], [-14.784, -30.418, 15.667], [-9.838, -24.652, 15.788], [-17.983, -27.579, 15.859], [-14.626, -23.755, 14.999], [-11.528, -20.012, 15.937], [-8.286, -29.379, 15.708], [-16.378, -32.236, 15.904], [-13.125, -28.417, 15.781], [-13.89, -26.042, 15.756], [-10.774, -22.359, 16.0], [-7.431, -18.65, 15.63], [-15.417, -21.497, 15.806], [-12.307, -30.784, 15.887], [-8.986, -26.999, 15.625], [-17.172, -29.775, 14.868], [-14.91, -25.133, 18.068], [-11.762, -21.47, 18.156], [-8.473, -17.631, 17.875], [-16.57, -33.659, 18.019], [-13.364, -29.843, 18.04], [-10.066, -26.111, 17.96], [-6.804, -22.372, 18.006], [-14.157, -27.508, 17.99], [-10.968, -23.764, 18.14], [-7.64, -19.987, 17.93], [-15.722, -22.879, 18.017], [-12.531, -19.074, 18.082], [-9.244, -28.436, 18.014], [-17.4, -31.257, 18.026], [-12.548, -25.576, 18.065], [-9.283, -21.879, 18.068], [-17.413, -24.703, 18.02], [-14.137, -21.031, 18.088], [-10.88, -30.316, 18.032], [-7.606, -26.572, 17.934], [-15.781, -29.422, 17.926], [-16.584, -27.06, 18.072], [-13.32, -23.306, 17.153], [-10.081, -19.52, 18.02], [-6.8, -15.786, 17.922], [-14.962, -31.756, 18.037], [-11.713, -27.966, 18.051], [-8.472, -24.229, 18.048], [-12.76, -27.074, 20.255], [-9.504, -23.315, 20.255], [-17.642, -26.134, 20.255], [-14.387, -22.375, 20.255], [-11.132, -18.617, 20.255], [-7.877, -28.013, 20.255], [-16.015, -30.832, 20.255], [-13.573, -24.724, 20.255], [-10.318, -20.966, 20.255], [-7.063, -17.207, 20.255], [-15.201, -33.181, 20.255], [-11.946, -29.423, 20.255], [-8.691, -25.664, 20.255], [-16.828, -28.483, 20.255], [-15.201, -26.604, 20.255], [-11.946, -22.845, 20.255], [-8.691, -19.087, 20.255], [-16.828, -21.906, 20.255], [-13.573, -31.302, 20.255], [-10.318, -27.543, 20.255], [-7.063, -23.785, 20.255], [-11.132, -25.194, 20.255], [-7.877, -21.436, 20.255], [-16.015, -24.255, 20.255], [-12.76, -20.496, 20.255], [-9.505, -29.892, 20.255], [-17.642, -32.711, 20.255], [-14.387, -28.953, 20.255], [-12.217, -24.255, 22.4], [-8.962, -20.496, 22.4], [-17.1, -23.315, 22.4], [-13.844, -32.711, 22.4], [-10.59, -28.953, 22.4], [-7.334, -25.194, 22.4], [-15.472, -28.013, 22.4], [-11.403, -26.604, 22.4], [-8.148, -22.845, 22.4], [-16.286, -25.664, 22.4], [-13.031, -21.906, 22.4], [-9.776, -18.147, 22.4], [-17.913, -34.121, 22.4], [-14.658, -30.362, 22.4], [-9.776, -24.724, 22.4], [-17.913, -27.543, 22.4], [-14.658, -23.785, 22.4], [-11.403, -20.026, 22.4], [-8.148, -29.423, 22.4], [-16.286, -32.242, 22.4], [-13.031, -28.483, 22.4], [-13.845, -26.134, 22.4], [-10.59, -22.375, 22.4], [-7.334, -18.617, 22.4], [-15.472, -21.436, 22.4], [-12.217, -30.832, 22.4], [-8.962, -27.074, 22.4], [-17.1, -29.892, 22.4]]}, "notes_on_the_results": {"warnings": ["The first layer has been pulled out of shape. For 1 of its 7 Au, the nearest atom of the film's other layers is 3.38 Å away, against 2.58 Å as it was laid. Parting the film just behind that layer wasn't calculated."]}, "run_times": ["search of a film's placings with PET-MAD (238 atoms): 368 s on 16 vCPUs (Intel Xeon).", "r²SCAN+rVV10 relaxation of a slab, 5 runs (112 to 238 atoms): 156 to 2,784 s each on 16 vCPUs (AMD EPYC).", "r²SCAN+rVV10 levels of a slab (238 atoms): 672 s on 16 vCPUs (Intel Xeon)."]}